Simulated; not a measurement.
{"formula": "Y2Co7", "space_group": "R-3m", "property": "magnetic ground state among collinear orders", "method": {"name": "r²SCAN", "program": "dft", "known_error": "On metals of V to Ni other than oxides and halides in our tests, it told rightly whether a magnet has a net moment or is an antiferromagnet in 82 of 96, made strong magnets' net moments 14% too large on average, and gave moments to 13 of 22 that have no magnetic order. Its competing phases and elements may have used one too. Put on one zero, their energies agreed within 0.13 meV per atom in nine of ten, but about one magnetic run in fifty ended in another state."}, "notes": ["The moments are spins alone, and a site's is that within a sphere whose radius is about 0.4 of its atom's shortest bond.", "A label such as Y1 counts that element's sites, in the structure's order.", "Moments that are too large can reverse the polarisation's sign, as they do in iron.", "r²SCAN puts the magnetic metals Cr, Fe and Co too low in energy beside many of their compounds, so one that has been made can seem unstable, most of all where that element is among its competing phases.", "In our tests r²SCAN made most magnetic metals' net moments too large, a few by over half. A weak moment can be several times too large, and even a large one may not be real."], "caution": "Some of these results are doubtful; see the notes after them.", "structure": {"cell": {"a": 5.018, "c": 35.619}, "sites": [["Y", "6c", 0, 0, 0.3504], ["Y", "6c", 0, 0, 0.4481], ["Co", "3a", 0, 0, 0], ["Co", "6c", 0, 0, 0.1145], ["Co", "6c", 0, 0, 0.2234], ["Co", "9d", 0.5, 0, 0.5], ["Co", "18h", 0.1615, 0.8385, 0.9416]], "relaxed_in": "r²SCAN", "starting_structure": "a calculated one from the Materials Project"}, "values": {"magnetic_order": "ferromagnetic", "kind_of_order_is_decided_in_this_method": true, "net_moment_μB_per_formula_unit": 10.22, "magnetisation_T": 0.92, "site_moments_μB": {"Y1": -0.31, "Y2": -0.26, "Co1": 1.62, "Co2": 1.88, "Co3": 1.88, "Co4": 1.85, "Co5": 1.7}, "list_of_orders": [{"order": "parallel spins", "energy_meV_per_magnetic_atom": -2.3}, {"order": "spins opposed in none of the Co2–Co4 pairs at 2.36 Å, none of the Co3–Co5 pairs at 2.37 Å, none of the Co2–Co5 pairs at 2.44 Å and half of the Co1–Co5 pairs at 2.51 Å", "energy_meV_per_magnetic_atom": 32}, {"order": "spins opposed in none of the Co2–Co4 pairs at 2.36 Å, none of the Co3–Co5 pairs at 2.37 Å, all of the Co2–Co5 pairs at 2.44 Å and none of the Co1–Co5 pairs at 2.51 Å", "energy_meV_per_magnetic_atom": 108}, {"order": "spins opposed in all of the Co2–Co4 pairs at 2.36 Å, none of the Co3–Co5 pairs at 2.37 Å, none of the Co2–Co5 pairs at 2.44 Å and none of the Co1–Co5 pairs at 2.51 Å", "energy_meV_per_magnetic_atom": 114}]}, "measured": ["Measured on Y2Co7 (phase not stated): saturation moment per atom 0.822 μB."], "ground_state": {"method": "r²SCAN", "program": "dft", "energy_above_hull_meV_per_atom": 35}, "notes_on_the_results": {"notes": ["By their coarse meshes of k-points, the list's energies can be several meV off.", "The polarisation is averaged over about 0.1 eV, and is negative since it favours the minority spin.", "The opposed moments on Y are too small to count in the order's name, and over 0.5 μB they would make it ferrimagnetic.", "This is the lowest state found from 19 collinear starts. The list's distances and energies, per Co, are from rougher runs with fewer k-points, on the structure relaxed from parallel spins. With the two compared states relaxed and with the full k-points, the best other state lies 29 meV per Co higher. The list leaves out further states, from +126 up."]}}